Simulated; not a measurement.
{"step": "SiI3CH3* → CH3* + SiI3*", "face": "Mo(110)", "about": "Part of a network of reactions for the thermal atomic layer deposition of Mo on itself. The slab was cut from the crystal at rev-vdW-DF2's lattice (a = 3.149 Å), and is 6.7 Å thick, with its lowest 50% of atoms held. In rev-vdW-DF2's tests of this slab with Cl, CO and an adatom, a finer k-mesh than the energies' moved an energy of adsorption by up to 0.03 eV (1.5%), a wider cell (where the site was the same) by 0.02 eV (0.8%), and more held layers by 0.02 eV (0.9%), where the percentages are of those energies' mean size. ", "method": "Plane-wave PAW DFT in our DFT code. rev-vdW-DF2 made the structures and vibrations, from starts that learned potentials proposed, and r²SCAN+rVV10, optB88-vdW and RPBE are single points on those structures. optB88-vdW is close kin to rev-vdW-DF2, so their agreement shows little, and RPBE has no dispersion, so it binds large fragments too weakly. A star marks what is adsorbed. Each fragment is alone in its cell on a clean face, where a film that grows is crowded and rough. Energies are electronic, with no zero-point energy unless they say so. The slab is Mo64, with its lowest 32 atoms held, in a cell of 1.12 nm² by 25 Å, with a dipole correction. Its k-mesh is 2×2 shifted for structures and 3×3 for energies, which are extrapolated from a Gaussian smearing of 0.2 eV. Each energy had a search for lower electronic states. rev-vdW-DF2's also tested for a magnet, and the other methods have spin only where it found one. Wavenumbers are with the slab held still, so by the reduced mass the stretch of a bond to one of its atoms is too low, by up to about half where that atom is much the lighter. Reactants and products are each at their lowest found, and apart, from runs that aren't among those timed here. For a metal complex that any cycle doses, a whole silane, H2, O2, O3 and N2O, that is only among the forms in which it lands from the gas. Free molecules and solids were relaxed in rev-vdW-DF2 too, in cells and meshes of their own, and each method has one cutoff for them and the slab. Atoms count as bonded within 1.22 times the sum of their covalent radii plus 0.1 Å, and hollows of different stacking aren't told apart.", "search": "The learned potential PET-MAD began 36 scans and 80 guesses with the bonds half made, and refined the lowest. Another learned potential climbed from 32 copies of the lowest tops. DFT tried 1 of the lowest paths, and a lower one may exist. Moves between sites and conformers are taken to be faster than the step. One calculator jumped between all these structures, which is the likely cause of any warning on its trajectory's energy.", "known_errors": ["Against 15 barriers of small molecules on Ru, Rh, Ir and NiAl, derived from measurements (three are those of functionals that match molecular beams, one of them RPBE), the mean absolute error was 0.41 eV (46% of the mean size) in rev-vdW-DF2, 0.50 (55%) in r²SCAN+rVV10, 0.35 (39%) in optB88-vdW and 0.16 (18%) in RPBE. On average rev-vdW-DF2 put the 7 from the gas 0.56 eV (77%) too low, the 5 splittings on the surface 0.29 eV (31%) too low and the 3 recombinations 0.28 eV (22%) too high. In rev-vdW-DF2, 29 differences between them of over 0.2 eV (0.87 on average) were 58% off, and 86% had the right sign. So rev-vdW-DF2 missed our pass mark (0.2 eV and 25%, with differences under 50% off and 85% right in sign). RPBE met it. Trends between faces are barely tested. No measured case had a halogen, a precursor or a large ligand, or was on Mo or a silicide.", "A random 162 steps were searched again on PET-MAD alone, about three times as hard and from another seed. In rev-vdW-DF2 its top was over 0.1 eV lower (about 14% of a typical barrier) in 24, and that much higher in 11. Only 10 of the lower ones were converged saddles that lead to the products, and those were at most 0.5 eV lower.", "As a test of the program alone, VASP made r²SCAN+rVV10 single points on the same structures for 1099 steps of smaller fragments without spin. Its barriers differed from our DFT code's by a mean 0.004 eV (0.6% of their mean size), and by at most 0.03."], "outcome": "On the lowest proposed path DFT couldn't converge this step's saddle, so the barrier is only an estimate, which may be too high or too low. The top is no stationary point: DFT relaxed it with its reacting coordinates held where PET-MAD's path was highest, and with springs on any other bond within the adsorbate that was about to part. Its distances from the slab were held too, as a first relaxation slid away from that point or was otherwise unsound. ", "in_rev-vdW-DF2": {"apart": {"CH3*": "C to 3 Mo", "SiI3*": "I to 3 Mo (×2); I to 1 Mo"}, "at_the_top": {"bonds_to_the_slab_Å": {"I6–Mo(s)": [2.78, 2.8, 3.07]}, "own_bonds_Å": {"C1–H2": 1.1, "C1–H3": 1.12, "C1–Si5": 1.89, "Si5–I6": 2.81, "Si5–I7": 2.47, "Si5–I8": 2.47}, "bader_charge_e": -0.34, "bader_charges_e": {"C1": -0.78, "H2": 0.06, "H3": 0.01, "H4": 0.02, "Si5": 1.56, "I6": -0.32, "I7": -0.45, "I8": -0.45}, "work_function_eV": {"clean": 4.84, "with_it": 4.62}, "d_band_centre_of_the_bonded_atoms_when_clean_eV": -0.21, "largest_move_of_a_slab_atom_Å": 0.09, "wavenumbers_cm-1": "10i 7i 17 21 34 46 75 78 113 129 158 205 247 297 372 644 698 808 1128 1343 1401 2688 2827 2982", "structure_Å": "C1 0.00 0.00 2.87; H2 -0.86 0.23 3.51; H3 -0.32 -0.82 2.17; H4 0.31 0.93 2.34; Si5 1.47 -0.64 3.87; I6 3.80 -0.96 2.33; I7 0.79 -2.80 4.87; I8 2.06 1.06 5.56; Mo(s) 3.65 -2.51 0.02; Mo(s) 2.68 0.16 0.03; Mo(s) 5.48 0.11 0.00"}}, "notes": ["SiI3CH3* has no energy, as it relaxed to SiCH3* + 3 I*."], "doubts": ["Some of these results are doubtful; see the notes after them."], "notes_on_the_results": {"doubts": ["On PET-MAD the molecule broke as it landed in 89 of 112 tries, so it probably also has a faster way to split than this one."]}, "run_times": ["a search for a fragment's poses with the learned potential PET-MAD (72 atoms): 929 s on 16 vCPUs (Intel Xeon).", "a search for a step's saddles with the learned potential PET-MAD (72 atoms): 2,312 s on 16 vCPUs (AMD EPYC).", "rev-vdW-DF2 search for a saddle and its ends in our DFT code, with the learned potential PET-MAD choosing the steps (72 atoms): 4,764 s on 16 vCPUs (Intel Xeon).", "rev-vdW-DF2 relaxation of a slab in our DFT code (64 atoms): 29 s on 16 vCPUs (AMD EPYC).", "rev-vdW-DF2 single point on a slab in our DFT code, with a search for lower electronic states, 3 runs (64 to 72 atoms): 20 to 997 s each on 16 vCPUs (AMD EPYC, Intel Xeon).", "r²SCAN+rVV10 single point on a slab in our DFT code, with a search for lower electronic states, 2 runs (64 to 72 atoms): 166 to 195 s each on 16 vCPUs (AMD EPYC).", "optB88-vdW single point on a slab in our DFT code, with a search for lower electronic states, 2 runs (64 to 72 atoms): 41 to 58 s each on 16 vCPUs (AMD EPYC).", "RPBE single point on a slab in our DFT code, with a search for lower electronic states, 2 runs (64 to 72 atoms): 45 to 89 s each on 16 vCPUs (AMD EPYC, Intel Xeon).", "searches for saddles and their ends with a learned potential, and not DFT (72 atoms): 37 s on one shared H100.", "rev-vdW-DF2 relaxation of a held top in our DFT code, with the learned potential PET-MAD choosing the steps (72 atoms): 85 s on 16 vCPUs (Intel Xeon).", "rev-vdW-DF2 force constants of an adsorbate by finite differences in our DFT code, 2 runs (72 atoms): 376 to 882 s each on 16 vCPUs (AMD EPYC, Intel Xeon)."]}